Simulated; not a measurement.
{"formula": "La8P3Se4F", "space_group": "R-3m", "property": "electric field gradients and quadrupole couplings", "method": {"name": "r²SCAN+rVV10", "program": "dft", "known_error": "In our tests on 74 crystals, 83 quadrupole couplings of various elements lay typically 10% from the measured ones, and within 25% four times in five, though small ones can be far off."}, "notes": ["The gradients are for atoms at rest. Vzz is the tensor's principal value of largest size. A coupling is the size of eQVzz/h, for the isotope's tabulated quadrupole moment Q (Stone, IAEA, INDC(NDS)-0833, 2021). A site's number counts its element's sites in the structure's order."], "caution": "Some of these results are doubtful; see the notes after them.", "values": {"sites": {"La1": {"Vzz_1e21_V_per_m2": 0.22, "asymmetry": 0.0, "Vzz_axis": "along c", "isotope": "139La", "quadrupole_coupling_size_MHz": 1.1, "highest_NQR_line_MHz": 0.236}, "La2": {"Vzz_1e21_V_per_m2": 15.1, "asymmetry": 0.0, "Vzz_axis": "along its bonds to F and Se", "isotope": "139La", "quadrupole_coupling_size_MHz": 75.3, "highest_NQR_line_MHz": 16.1}, "P": {"Vzz_1e21_V_per_m2": -0.6, "asymmetry": 0.66}, "Se1": {"Vzz_1e21_V_per_m2": 0.02}, "Se2": {"Vzz_1e21_V_per_m2": 2.68, "asymmetry": 0.29}, "F": {"Vzz_1e21_V_per_m2": 0.09, "asymmetry": 0.0}}}, "structure": {"cell": {"a": 8.423, "c": 21.004}, "sites": [["La", "6c", 0, 0, 0.2443], ["La", "18h", 0.1643, 0.8357, 0.0889], ["P", "9d", 0.5, 0, 0.5], ["Se", "3a", 0, 0, 0], ["Se", "9e", 0.5, 0, 0], ["F", "3b", 0, 0, 0.5]], "relaxed_in": "r²SCAN+rVV10", "starting_structure": "a calculated one from the Alexandria database"}, "ground_state": {"method": "r²SCAN+rVV10", "program": "dft", "energy_above_hull_meV_per_atom": 73, "magnetic_order": "none"}, "notes_on_the_results": {"notes": ["At P, Se1, Se2 and F, a coarser mesh of k-points may change the gradient by up to a quarter, or by 0.04 × 10²¹ V/m² where it is small.", "At Se1 the asymmetry comes out as 0.00. Only Vzz is given as a value, and it shows only that the gradient is near zero, since in a metal so small a one may be mostly the k-mesh's noise."]}, "run_times": {"this_property": ["r²SCAN+rVV10 single point with electric field gradients, 2 runs (16 atoms): 12 s (6×6×6 k-mesh) and 14 s (432 k-points) on 16 vCPUs (AMD EPYC)."]}}